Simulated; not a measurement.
{"material": "amorphous SiO₂/largely crystalline HfO₂ with an oxide layer of 75% Sn and 25% Mo", "family": "dipole layers between amorphous silica and largely crystalline hafnia", "design": {"dopant": "Sn", "codopant": "Mo", "share": 25}, "added_cations_1e14_per_cm2": {"Mo": 1.81, "Sn": 5.44}, "method": "Learned potentials made this structure. NEP89 quenched the two films, and PET-MAD relaxed them, and then, with every mass set to 25 u, melted the middle of the stack at 5000 K, held it at 3200 K for 4.5 ps, cooled it to 1400 K in 9 ps and then to 100 K, and relaxed it. r²SCAN at 500 eV (PAW, Γ point, dipole correction) then relaxed it for up to 12 steps, towards 0.12 eV/Å. Atoms tagged 0 stayed where the potentials put them, and those tagged 2 moved as one body. The undoped stacks' and crystalline oxides' values were calculated beforehand in the DFT code, with the same PAW files. A threshold shift is the vacuum step of a blank, which is the same stack with a layer of HfO₂, less this stack's.", "check_against_measurements": "This method missed its check: for six elements, differences between mean shifts were 0.32 V off, where 0.25 was allowed and predicting no change gives 0.44. That supports a large change's direction, and not its size. The other quantities are unchecked. No measured shift was compared for Mo. No measured shift was compared for Sn.", "limits": "There is no silicon channel, gate metal or fixed charge, and the layer was put at the interface by hand. The potentials have no explicit long-range electrostatics. PET-MAD's energies favour large dipoles more than r²SCAN's do, so it probably exaggerates differences between layers. The slab's free faces can set its gap. The melt's height is fixed by an assumed volume for each oxide, which the added thickness mostly repeats.", "note": "This is one small glass. Its step scatters from glass to glass by 0.6 to 1.2 V, depending on the layer, so only the mean of many is a prediction. A state's shares are as the DFT code divides it among the atoms, and another division would give other shares.", "zero_of_the_shifts": "The blank only adds HfO₂ to HfO₂, which should shift nothing, yet its vacuum step lies 0.26 ± 0.05 V from that of the stack with no layer, for an unknown cause. So the zero of these shifts is unsure by about that much, and those from the blank were mostly more negative than the measured ones. This layer's mean shift is negative from the blank and positive from the stack with no layer, so the calculation doesn't show which way it moves a threshold.", "threshold_shift_of_all_cells_V": {"mean": -0.128, "standard_error": 0.074, "cells": 120, "mean_from_the_stack_with_no_layer": 0.146}, "r2SCAN": {"vacuum_step_hafnia_less_silica_eV": 0.027, "slab_gap_eV": 1.982, "highest_filled_state_shares": {"O": 0.96, "Si": 0.0, "Hf": 0.02, "Sn": 0.02, "Mo": 0.0}, "lowest_empty_state_shares": {"O": 0.43, "Si": 0.02, "Hf": 0.0, "Sn": 0.13, "Mo": 0.42}, "threshold_shift_V": -1.598, "largest_force_left_eV_per_angstrom": 0.689, "dopants": {"Mo": {"effective_coordination_number": 3.69, "oxygen_bond_angstrom": 1.773, "share_of_its_oxygens_on_Si": 0.38, "share_of_its_oxygens_on_Hf": 0.0}, "Sn": {"effective_coordination_number": 4.52, "oxygen_bond_angstrom": 2.0, "share_of_its_oxygens_on_Si": 0.38, "share_of_its_oxygens_on_Hf": 0.42}}, "Si_O_Si_bridges": 42, "oxygens_on_one_Si": 12, "O_O_bonds": 0}, "structure_from_the_learned_potentials": {"cell_angstrom": [10.5, 10.5, 30.0], "elements": "O Si Si O O Si Si O O Si O O O O O O Si Si O O O O O Si O O O O O Si O O Si Si Si O O O O O Si O Si O O Si O Si O O O O O O Si Si Si O Si O Si O O O O O Si Si Si O O O O O O O Hf O O Hf Hf O Hf O Hf O O Hf O O O Hf O O Hf O Hf O O Hf O O O O Hf O O O Hf Hf O O O Hf O Hf O Hf O O O Hf O Hf O Hf O O O Hf O O Hf O O Hf O Hf O O O Hf O O O O Sn O Mo O Sn O Mo O O O O Sn O Sn O Sn O O O Sn O O O O", "tags": "01110110100100100000110011110000010110001101001101000110001101001101100012212112121121211212222111121122221221122221211121122112121112212211212211111111111111111111111111", "positions_angstrom": [[3.617, 1.126, 7.478], [0.158, 0.023, 11.312], [7.918, 0.531, 11.832], [7.966, 0.831, 10.239], [2.63, 7.328, 5.651], [6.628, 8.225, 12.476], [3.19, 0.246, 10.98], [6.095, 4.151, 5.888], [9.991, 2.823, 15.432], [1.507, 3.139, 6.274], [9.418, 0.23, 6.105], [3.785, 9.314, 10.308], [2.141, 4.634, 6.035], [0.182, 6.115, 6.097], [6.226, 2.99, 10.251], [10.441, 2.784, 5.941], [6.279, 2.517, 6.078], [1.749, 6.162, 6.427], [7.219, 9.412, 6.956], [8.988, 1.961, 8.028], [2.469, 10.155, 17.167], [8.432, 4.02, 11.482], [2.459, 2.173, 5.377], [8.832, 9.543, 7.057], [9.484, 0.536, 12.399], [0.042, 8.084, 13.226], [10.057, 6.49, 11.164], [2.413, 1.254, 14.926], [9.32, 8.074, 6.661], [2.61, 7.685, 8.746], [4.846, 8.746, 6.418], [6.202, 2.205, 7.677], [6.778, 5.261, 6.878], [9.6, 7.834, 11.93], [9.443, 6.507, 7.033], [0.055, 1.056, 10.062], [6.955, 9.804, 12.165], [1.699, 2.822, 7.869], [9.465, 6.393, 8.664], [7.808, 2.2, 5.626], [10.179, 8.859, 14.663], [5.515, 7.641, 11.411], [3.26, 8.761, 6.194], [1.443, 7.635, 9.932], [5.09, 1.649, 5.362], [9.194, 1.832, 6.403], [2.959, 1.43, 9.898], [2.698, 1.196, 16.513], [9.324, 9.931, 8.556], [0.781, 4.787, 10.069], [3.969, 6.852, 9.06], [2.619, 8.9, 7.672], [6.53, 4.688, 8.378], [1.733, 10.415, 11.694], [7.032, 3.281, 11.63], [3.077, 2.262, 8.505], [6.088, 8.315, 7.324], [6.265, 6.781, 6.834], [0.342, 6.347, 9.69], [3.566, 3.2, 13.719], [3.602, 1.123, 5.847], [4.182, 1.636, 16.955], [8.343, 5.433, 6.534], [1.749, 6.509, 8.034], [8.053, 7.52, 12.18], [0.556, 7.796, 15.595], [5.746, 3.326, 8.755], [9.194, 0.886, 9.195], [4.834, 8.016, 10.021], [5.972, 8.356, 8.957], [3.092, 10.142, 5.344], [4.138, 3.494, 8.605], [4.221, 0.889, 12.09], [0.16, 7.928, 22.632], [0.209, 9.679, 24.587], [9.274, 9.521, 20.689], [1.575, 9.677, 23.112], [3.771, 4.1, 19.414], [6.289, 0.692, 18.889], [6.824, 2.67, 23.131], [10.434, 7.824, 20.367], [5.413, 0.925, 22.642], [7.718, 2.596, 19.024], [7.431, 9.918, 16.957], [9.416, 4.421, 24.223], [1.243, 4.528, 18.73], [8.268, 9.675, 24.652], [10.322, 4.325, 20.467], [9.545, 3.434, 18.633], [7.935, 4.42, 22.844], [1.486, 4.949, 15.818], [6.824, 6.171, 23.13], [3.011, 9.675, 24.647], [8.27, 6.175, 24.652], [1.575, 2.676, 23.11], [4.021, 9.63, 21.025], [5.334, 7.993, 20.496], [3.615, 1.226, 19.641], [9.324, 6.044, 20.138], [6.827, 9.672, 23.126], [1.59, 7.97, 19.141], [3.119, 6.699, 17.228], [5.454, 2.671, 24.603], [5.408, 4.42, 22.644], [1.574, 6.177, 23.112], [2.69, 7.928, 22.828], [6.966, 4.639, 19.045], [7.938, 7.922, 22.839], [9.414, 7.923, 24.222], [5.492, 4.663, 20.432], [6.499, 6.259, 21.114], [5.41, 7.916, 22.644], [8.268, 2.67, 24.656], [9.416, 0.924, 24.221], [5.455, 6.169, 24.603], [2.537, 6.103, 19.126], [0.158, 4.426, 22.631], [5.266, 0.744, 20.602], [8.834, 0.874, 19.044], [7.13, 2.463, 17.154], [0.211, 2.676, 24.588], [2.347, 2.687, 19.176], [6.251, 2.671, 20.78], [4.157, 4.424, 24.225], [5.453, 9.673, 24.594], [2.535, 9.855, 19.575], [1.306, 6.079, 20.906], [2.692, 0.925, 22.826], [9.147, 2.694, 20.91], [4.157, 7.924, 24.225], [6.725, 7.862, 19.076], [1.753, 2.373, 17.207], [10.19, 0.88, 20.564], [2.688, 4.429, 22.828], [0.21, 6.175, 24.589], [7.891, 9.549, 19.109], [0.163, 0.93, 22.63], [4.158, 0.923, 24.223], [1.235, 9.631, 21.071], [1.339, 2.831, 20.924], [7.941, 0.923, 22.836], [8.112, 6.315, 18.251], [3.012, 2.676, 24.639], [3.011, 6.178, 24.644], [7.183, 1.839, 12.427], [9.245, 8.084, 18.602], [6.011, 0.895, 16.816], [5.101, 9.475, 15.985], [1.089, 6.234, 14.677], [2.527, 6.6, 13.891], [10.37, 4.323, 11.804], [4.214, 8.814, 18.802], [4.87, 2.268, 13.261], [9.938, 9.098, 10.968], [5.595, 1.546, 14.664], [10.479, 5.339, 13.54], [6.641, 9.698, 20.955], [3.677, 8.52, 16.943], [5.838, 3.798, 12.636], [0.593, 1.728, 14.289], [0.693, 2.665, 12.533], [0.044, 3.939, 16.978], [0.223, 10.342, 14.72], [9.468, 5.586, 17.004], [6.969, 6.784, 16.682], [6.907, 8.412, 15.682], [8.613, 8.738, 14.759], [6.056, 7.978, 13.925], [4.14, 6.377, 20.265], [1.149, 0.867, 19.224]]}, "structure_after_r2SCAN": {"cell_angstrom": [10.5, 10.5, 30.0], "elements": "O Si Si O O Si Si O O Si O O O O O O Si Si O O O O O Si O O O O O Si O O Si Si Si O O O O O Si O Si O O Si O Si O O O O O O Si Si Si O Si O Si O O O O O Si Si Si O O O O O O O Hf O O Hf Hf O Hf O Hf O O Hf O O O Hf O O Hf O Hf O O Hf O O O O Hf O O O Hf Hf O O O Hf O Hf O Hf O O O Hf O Hf O Hf O O O Hf O O Hf O O Hf O Hf O O O Hf O O O O Sn O Mo O Sn O Mo O O O O Sn O Sn O Sn O O O Sn O O O O", "tags": "01110110100100100000110011110000010110001101001101000110001101001101100012212112121121211212222111121122221221122221211121122112121112212211212211111111111111111111111111", "positions_angstrom": [[3.617, 1.126, 7.478], [0.104, 0.045, 11.343], [7.874, 0.63, 11.838], [7.967, 0.906, 10.244], [2.63, 7.328, 5.651], [6.449, 8.353, 12.498], [3.113, 0.194, 10.922], [6.095, 4.151, 5.888], [9.027, 2.891, 15.465], [1.507, 3.139, 6.274], [9.418, 0.23, 6.105], [3.696, 9.288, 10.19], [2.141, 4.634, 6.035], [0.182, 6.115, 6.097], [6.214, 3.003, 10.257], [10.441, 2.784, 5.941], [6.279, 2.517, 6.078], [1.749, 6.162, 6.427], [7.219, 9.412, 6.956], [8.988, 1.961, 8.028], [1.685, 10.044, 17.144], [8.111, 4.313, 11.723], [2.459, 2.173, 5.377], [8.832, 9.543, 7.057], [9.45, 0.624, 12.431], [-0.44, 8.561, 13.35], [9.921, 6.698, 11.283], [1.464, 0.969, 14.855], [9.32, 8.074, 6.661], [2.61, 7.685, 8.746], [4.846, 8.746, 6.418], [6.202, 2.205, 7.677], [6.778, 5.261, 6.878], [9.366, 8.022, 12.03], [9.443, 6.507, 7.033], [0.037, 1.08, 10.089], [6.903, 9.899, 12.125], [1.699, 2.822, 7.869], [9.465, 6.393, 8.664], [7.808, 2.2, 5.626], [9.494, 8.878, 14.889], [5.415, 7.705, 11.397], [3.26, 8.761, 6.194], [1.398, 7.64, 9.925], [5.09, 1.649, 5.362], [9.194, 1.832, 6.403], [2.928, 1.42, 9.88], [1.905, 1.034, 16.422], [9.324, 9.931, 8.556], [0.567, 4.877, 10.341], [3.969, 6.852, 9.06], [2.619, 8.9, 7.672], [6.53, 4.688, 8.378], [1.68, 10.38, 11.656], [6.838, 3.359, 11.73], [3.077, 2.262, 8.505], [6.088, 8.315, 7.324], [6.265, 6.781, 6.834], [0.221, 6.416, 9.834], [3.272, 2.76, 13.902], [3.602, 1.123, 5.847], [3.435, 1.459, 16.574], [8.343, 5.433, 6.534], [1.749, 6.509, 8.034], [7.841, 7.577, 12.242], [0.129, 7.935, 15.687], [5.746, 3.326, 8.755], [9.2, 0.893, 9.204], [4.8, 8.028, 9.985], [5.972, 8.356, 8.957], [3.092, 10.142, 5.344], [4.138, 3.494, 8.605], [4.175, 0.752, 12.031], [-0.946, 7.896, 22.654], [-0.898, 9.647, 24.609], [8.227, 9.504, 20.761], [0.468, 9.645, 23.134], [2.699, 4.052, 19.414], [5.262, 0.594, 18.882], [5.717, 2.638, 23.153], [9.379, 7.805, 20.41], [4.306, 0.893, 22.664], [6.672, 2.572, 19.106], [6.65, 9.851, 16.986], [8.309, 4.389, 24.245], [0.182, 4.452, 18.761], [7.161, 9.643, 24.675], [9.268, 4.277, 20.505], [8.444, 3.484, 18.651], [6.828, 4.388, 22.866], [0.641, 4.726, 16.083], [5.717, 6.139, 23.152], [1.904, 9.643, 24.669], [7.163, 6.143, 24.674], [0.468, 2.644, 23.132], [2.951, 9.6, 20.985], [4.277, 7.934, 20.528], [2.609, 1.162, 19.517], [8.249, 6.006, 20.223], [5.72, 9.64, 23.148], [0.522, 7.905, 19.171], [1.938, 6.654, 17.142], [4.347, 2.639, 24.625], [4.302, 4.388, 22.666], [0.467, 6.145, 23.134], [1.583, 7.896, 22.85], [5.869, 4.593, 19.097], [6.832, 7.89, 22.861], [8.307, 7.891, 24.244], [4.393, 4.603, 20.473], [5.411, 6.215, 21.123], [4.303, 7.884, 22.666], [7.162, 2.638, 24.678], [8.309, 0.892, 24.243], [4.348, 6.137, 24.625], [1.46, 6.041, 19.188], [-0.948, 4.394, 22.653], [4.199, 0.705, 20.602], [7.81, 0.857, 19.112], [6.204, 2.442, 17.195], [-0.896, 2.644, 24.61], [1.29, 2.595, 19.113], [5.171, 2.612, 20.799], [3.05, 4.392, 24.247], [4.347, 9.641, 24.616], [1.501, 9.78, 19.535], [0.245, 6.023, 20.911], [1.586, 0.893, 22.848], [8.063, 2.681, 20.927], [3.05, 7.892, 24.247], [5.701, 7.84, 19.12], [1.015, 2.202, 17.142], [9.188, 0.864, 20.579], [1.582, 4.397, 22.851], [-0.897, 6.143, 24.611], [6.884, 9.528, 19.196], [-0.944, 0.898, 22.653], [3.052, 0.891, 24.245], [0.187, 9.623, 21.054], [0.25, 2.73, 20.916], [6.834, 0.891, 22.858], [7.009, 6.28, 18.397], [1.905, 2.644, 24.661], [1.905, 6.146, 24.666], [7.191, 1.937, 12.479], [8.203, 8.04, 18.69], [5.238, 0.798, 16.807], [4.328, 9.234, 16.005], [0.847, 6.254, 15.176], [2.397, 6.43, 14.494], [10.067, 4.597, 12.104], [3.148, 8.575, 18.824], [4.657, 2.086, 13.305], [9.778, 9.19, 10.956], [5.42, 1.261, 14.622], [10.294, 5.758, 13.756], [5.556, 9.665, 20.978], [2.84, 8.373, 16.916], [5.468, 3.658, 12.614], [-0.307, 1.706, 14.463], [0.164, 2.918, 12.895], [-1.082, 4.044, 17.003], [-1.078, 10.472, 15.097], [8.441, 5.707, 17.103], [5.888, 6.703, 16.751], [6.232, 8.299, 15.761], [8.079, 8.203, 15.074], [5.662, 8.256, 13.86], [3.058, 6.303, 20.312], [0.103, 0.805, 19.168]]}, "run_times": ["melt and quench of 2 cells with the learned potential PET-MAD, 64 runs (170 atoms): 3,435 to 5,877 s each on 4 vCPUs (AMD EPYC, Intel Xeon).", "r²SCAN relaxation, 128 runs (170 atoms): 149 to 1,060 s each on 16 vCPUs (AMD EPYC, Intel Xeon).", "HSE06 single point, 3 runs (170 atoms): 478 to 799 s each on 16 vCPUs (AMD EPYC, Intel Xeon)."]}